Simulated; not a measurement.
{"formula": "Ba2OClF", "space_group": "P3m1", "property": "effective masses", "method": {"name": "r²SCAN+rVV10 without spin–orbit coupling or phonons, as the bare bands' conductivity masses, averaged over each edge's carriers at 300 K", "program": "The DFT code and BoltzTraP2 26.3.1", "known_error": "We have no test on bands as narrow as its holes', whose masses depend strongly on the functional, and whose real carriers often hop as small polarons, while in our tests the electrons' masses of 12 semiconductors were 8% off HSE06's."}, "notes": ["A carrier's mass is the harmonic mean over directions.", "The distance to the next band is the least at one k-point, among the states within 0.1 eV of the edge.", "The remaining notes are on the crystal's structure and ground state.", "The gap in r²SCAN+rVV10 is typically 20 to 30% too narrow, by our tests."], "structure": {"cell": {"a": 4.368, "c": 7.459}, "sites": [["Ba", "1a", 0, 0, 0], ["Ba", "1b", "1/3", "2/3", 0.4254], ["O", "1a", 0, 0, 0.3271], ["Cl", "1c", "2/3", "1/3", 0.7261], ["F", "1b", "1/3", "2/3", 0.062]], "relaxed_in": "r²SCAN+rVV10", "starting_structure": "a calculated one from the Alexandria database"}, "values": {"electron_mass_mₑ": 0.46, "electron_masses_by_direction_mₑ": {"in the ab plane": 0.44, "along c": 0.5}, "electron_density_of_states_mass_mₑ": 0.45, "effective_density_of_conduction_states_at_300_K_per_cm3": 7.7e+18, "conduction_bottom_at": "Γ", "distance_to_the_next_conduction_band_eV": 0.95, "hole_mass_mₑ": 6.9, "hole_masses_by_direction_mₑ": {"in the ab plane": 5.0, "along c": 33}, "hole_density_of_states_mass_mₑ": 12, "effective_density_of_valence_states_at_300_K_per_cm3": 1.1e+21, "valence_top_at": "M", "distance_to_the_next_valence_band_eV": 0.1}, "ground_state": {"method": "r²SCAN+rVV10", "program": "dft", "energy_above_hull_meV_per_atom": 20, "magnetic_order": "none"}, "run_times": {"this_property": ["r²SCAN+rVV10 single point with band energies, 4 runs (5 atoms, 81 k-points): from 5 s (bands at 12 k-points) to 15 s (bands at 238 k-points) on 4 vCPUs (Intel Xeon), summing to 38 s.", "r²SCAN+rVV10 single point with band energies, 2 runs (5 atoms, 81 k-points, bands at 320 k-points): 6 to 20 s each on 16 vCPUs.", "BoltzTraP2, band interpolation and Boltzmann transport (5 atoms, 4 bands, 321 irreducible k-points): 27 s on 4 vCPUs (AMD EPYC).", "Together these used 11 vCPU-minutes."]}}